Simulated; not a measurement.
{"formula": "Sr2TiF7", "space_group": "P2_1/c", "property": "relaxed structure and formation energy", "method": {"name": "r²SCAN+U (U = 1.4 eV on Ti)", "program": "dft", "known_error": "On oxides and halides with a U in our tests, it missed measured formation enthalpies by 0.03 eV per atom and volumes by 1% on average. Its competing phases and elements may have used any of our builds. Put on one zero, their energies agreed within 0.13 meV per atom in nine of ten, but about one magnetic run in fifty ended in another state."}, "notes": ["A learned potential took the relaxation's first steps, and DFT finished it. No distortion of lower symmetry was looked for, except any that an order of spins or orbitals brings, so the crystal may be unstable against one.", "The energies of the metals with a U, and of O₂, F₂ and Cl₂, each have a shift that is fitted to measured formation enthalpies.", "In our tests on fluorides of Cr and Co, the method favoured the metal's higher valence by about 0.2 eV per metal atom, which bears on the energy above the hull.", "A label such as Sr1 counts that element's sites, in the structure's order.", "The formation energy is relative to fcc Sr (ferromagnetic in r²SCAN, unlike the real metal; the moments lower that metal by about 8 meV per Sr atom), Ti's fitted energy and F₂'s fitted energy.", "Our list of phases has no other structure of this formula, so none was compared.", "In our tests on five chlorides and bromides, the gap in r²SCAN with a U was up to 1.5 eV too narrow. We have tested no fluoride, whose gap may be several eV too narrow.", "r²SCAN+U can choose the wrong magnetic order, or give one to a crystal that really has none.", "A U can give moments to a compound with one d electron that really has none, as it does the metal SrVO₃, and VO₂, whose ions really pair."], "caution": "Some of these results are doubtful; see the notes after them.", "structure": {"cell": {"a": 5.4, "b": 12.13, "c": 8.18, "beta": 90.2}, "sites": [["Sr", "4e", 0.235, 0.0613, 0.3233], ["Sr", "4e", 0.2362, 0.721, 0.4464], ["Ti", "4e", 0.2818, 0.1245, 0.7865], ["F", "4e", 0.016, 0.2462, 0.305], ["F", "4e", 0.0171, 0.1042, 0.5932], ["F", "4e", 0.2026, 0.138, 0.023], ["F", "4e", 0.2098, 0.5372, 0.2815], ["F", "4e", 0.3863, 0.573, 0.6247], ["F", "4e", 0.4843, 0.2326, 0.2977], ["F", "4e", 0.4863, 0.1044, 0.5787]], "relaxed_in": "r²SCAN+U (U = 1.4 eV on Ti)", "before_relaxation": {"source": "a guess, made by putting other elements into another crystal's structure, and relaxing or resizing it with learned potentials", "space_group": "P2_1/c", "cell": {"a": 5.397, "b": 12.09, "c": 8.173, "beta": 90.47}, "sites": [["Sr", "4e", 0.2384, 0.0606, 0.3207], ["Sr", "4e", 0.2388, 0.7186, 0.4505], ["Ti", "4e", 0.2752, 0.1261, 0.7809], ["F", "4e", 0.0188, 0.2474, 0.3007], ["F", "4e", 0.0196, 0.1051, 0.5917], ["F", "4e", 0.1965, 0.1335, 0.0189], ["F", "4e", 0.2054, 0.5372, 0.2838], ["F", "4e", 0.4, 0.5734, 0.6272], ["F", "4e", 0.4856, 0.2318, 0.2933], ["F", "4e", 0.4881, 0.105, 0.5765]]}}, "values": {"formation_energy_eV_per_atom": -4.049, "energy_above_hull_meV_per_atom": 0, "band_gap_eV": 1.98, "gap_is_direct": true, "least_direct_gap_eV": 1.98, "density_g_per_cm3": 4.41, "volume_Å3_per_atom": 13.4, "magnetic_order": "ferromagnetic", "kind_of_order_is_decided_in_this_method": false, "net_moment_μB_per_formula_unit": 1.0, "dimensions_of_bonding": 3, "is_polar": false, "nearest_neighbours_Å": {"Ti–F": 1.99, "Sr–F": 2.44}, "neighbours": {"Sr1": "10 F (9 at 2.44 to 2.63 and 1 at 3.13 Å)", "Sr2": "9 F at 2.45 to 2.64 Å [1 more F at 3.20 Å]", "Ti": "7 F at 1.99 to 2.14 Å", "F1, F2, F6 and F7": "1 Ti at 2.04 to 2.14 Å and 3 Sr at 2.48 to 2.64 Å", "F3 and F5": "1 Ti at 1.99 to 2.03 Å and 2 Sr at 2.44 to 2.63 Å", "F4": "1 Ti at 2.00 Å and 3 Sr (1 at 2.56, 1 at 2.61 and 1 at 3.13 Å)"}, "shortest_distances_of_other_pairs_Å": {"Sr–Ti": 3.57, "Sr–Sr": 3.88}, "lowest_mixture_of_other_formulas": [{"formula": "SrTiF5", "space_group": "P2_1/c", "share_of_atoms": 0.7, "formation_energy_eV_per_atom": -3.938, "structure_is_from": "the Materials Project"}, {"formula": "SrF2", "space_group": "Fm-3m", "share_of_atoms": 0.3, "formation_energy_eV_per_atom": -4.254, "structure_is_from": "the Materials Project"}], "energy_above_that_mixture_meV_per_atom": -15}, "notes_on_the_results": {"notes": ["The hull is built from a list of measured and predicted phases of these elements, in the same method. Most of those were relaxed by a learned potential and then loosely by DFT, which in a few left the potential's cell as it was. Where a further search of such a phase's structure and magnetic order ended lower and lowers the hull, that result counts.", "The lowest orders that were compared lie within 1 meV per magnetic atom of each other, so in this method the crystal would order only below about 10 K, if at all, unless other pairs of spins couple more strongly.", "Through its 10 F, Sr1 shares faces with 1 Sr and 1 Ti, edges with 6 Sr and 3 Ti, and corners with 3 Sr and 1 Ti. Through its 9 F, Sr2 shares a face with 1 Sr, edges with 6 Sr and 4 Ti, and corners with 1 Sr and 1 Ti. Through its 7 F, Ti shares a face with 1 Sr, edges with 7 Sr, and corners with 2 Sr.", "The relaxed crystal is itself among the listed phases, one built by analogy with a form of Sr₂ScF₇.", "The magnetic order is undecided, since the lowest states are too close to rank with confidence.", "Occupations of the d shells' natural orbitals, out of 1 for each spin, with U = 1.4 eV on Ti: Ti, majority 0.99, 0.18, 0.15, 0.13, 0.09 and minority 0.16, 0.14, 0.12, 0.09, 0.06.", "The electrons with a U may settle in several states, and this is the lowest that a search found in this cell.", "The band gap is direct, at Γ. Both edges of the gap belong to the majority spin."]}, "run_times": {"relaxation_and_ground_state": ["The learned potential PET-MAD, first guess at the structure, which DFT may not use (40 atoms): 12 s on 4 vCPUs (Intel Xeon).", "r²SCAN+U single point, 23 runs: from 9 s (40 atoms, 24 k-points, light settings) to 2.3 min (40 atoms, 84 k-points, spin-polarised) on 16 vCPUs (AMD EPYC), summing to 11 min.", "r²SCAN+U search for the lowest filling of the orbitals, 2 runs (40 atoms, 6 k-points, spin-polarised, light settings): 24 s to 5.2 min each on 4 vCPUs (AMD EPYC).", "r²SCAN+U relaxation (40 atoms, 24 k-points, spin-polarised, 5 steps): 30 s on 16 vCPUs (AMD EPYC).", "r²SCAN+U single point with band energies, 2 runs (40 atoms, 84 k-points, spin-polarised): 36 s (bands at 6 k-points) and 87 s (bands at 75 k-points) on 16 vCPUs (AMD EPYC).", "Together these used 4.0 vCPU-hours."]}}